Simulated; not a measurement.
{"formula": "BeSnAsP", "space_group": "I2_12_12_1", "property": "point defect", "of": {"defect": "As vacancy"}, "method": {"name": "DD-RSH-CAM supercell at one k-point, with the atoms held where r²SCAN left them after a search in PBEsol, and corrected for its size", "program": "VASP 6.6.1, with our DFT code for the band gap and the permittivities, and pydefect 0.10.1 for the correction", "known_error": "Seven anion vacancies' levels were 0.2 eV from measured ones on average."}, "notes": ["Charges from +3 to −1 were calculated, in a supercell of 48 atoms whose images lie 10.3 Å apart. There, at one mean-value k-point, away from Γ, VASP relaxed twelve defect structures with PBEsol, and then, with r²SCAN, the best at each charge that the defect held. A relaxation stops, often at its first step in the second functional, once it is predicted to gain under 4 meV more in the first or 8 meV in the second, and that gain is counted. One that runs out of steps may have up to 50 meV left. The size correction (after Kumagai and Oba) uses a static permittivity of 12.4 to 12.6 by axis."], "structure": {"cell": {"a": 5.509, "b": 5.508, "c": 11.087}, "sites": [["Be", "4c", 0, 0.25, 0.1321], ["Sn", "4c", 0, 0.25, 0.6268], ["As", "4b", 0.25, 0.443, 0], ["P", "4a", 0.2026, 0, 0.25]], "relaxed_in": "r²SCAN", "starting_structure": "a calculated one from the Open Quantum Materials Database"}, "values": {"host_band_gap_eV": 1.4, "stable_charges": [1, 0, -1], "transition_levels": [{"charges": "+1/0", "above_valence_band_eV": 0.55, "below_conduction_band_eV": 0.86}, {"charges": "0/-1", "above_valence_band_eV": 0.92, "below_conduction_band_eV": 0.49}]}, "ground_state": {"method": "r²SCAN", "program": "our DFT code", "energy_above_hull_meV_per_atom": 8, "magnetic_order": "none"}, "notes_on_the_results": {"notes": ["VASP then ran DD-RSH-CAM on three of the defect's structures and on the perfect cell, with the atoms held. Those are the states that were stable in r²SCAN or might become so, and the hybrid hasn't tested any other charge. The valence-band top is the perfect cell's highest level, moved by r²SCAN's step from its k-point to the true top, and the gap of 1.4 eV is DD-RSH-CAM's by our DFT code. These values leave out spin–orbit coupling, which narrows the ground state's gap by 0.04 eV. DD-RSH-CAM's share of exact exchange falls from 100% at short range to 9% at long range, which is the inverse of the crystal's electronic permittivity, and is half way between at 0.4 Å.", "As the Fermi level rises through the gap, the defect's charge goes from +1 to 0, then −1. (+1/0) lies 0.55 eV above the valence-band top and 0.86 eV below the conduction-band bottom. (0/−1) lies 0.92 eV above the valence-band top and 0.49 eV below the conduction-band bottom.", "Counting from the valence-band top, the study from r²SCAN's energies, in HSE06's gap of 1.4 eV, has (+1/0) at 0.47 eV; (0/−1) at 0.87 eV. That puts (+1/0) 0.91 eV and (0/−1) 0.50 eV below HSE06's conduction-band bottom.", "At a charge of +1, its 2 nearest Be (at first 2.27 Å away) move about 0.35 Å outwards, and its 2 nearest Sn (at first 2.59 Å away) move about 0.3 Å inwards. At a charge of 0, with one unpaired electron and 68% of the atoms' spin on two Sn and two P, its 2 nearest Be (at first 2.27 Å away) move about 0.35 Å outwards, and its 2 nearest Sn (at first 2.59 Å away) move about 0.35 Å inwards. At a charge of −1, its 2 nearest Be (at first 2.27 Å away) move about 0.3 Å outwards, and its 2 nearest Sn (at first 2.59 Å away) move about 0.45 Å inwards.", "The remaining notes are on the crystal's structure and ground state.", "At its size, the gap in r²SCAN is typically 20 to 40% too narrow, by our tests, and can be under half the real one."]}, "run_times": {"this_property": ["Our DFT code, r²SCAN DFPT permittivity and Born charges with their ground state (8 atoms, 128 k-points, 432-point k-mesh for the density and further k-points of its own for the field's response): 2.7 min on 16 vCPUs (AMD EPYC).", "Our DFT code, RPA@r²SCAN dielectric matrix at one q-point with its ground state (8 atoms, 4 k-points, 702 empty bands, 150 eV screening cutoff): 13 s on 16 vCPUs (AMD EPYC).", "Our DFT code, DD-RSH-CAM single point (8 atoms, 5×5×5 k-mesh): 58 s on 16 vCPUs (AMD EPYC).", "Our DFT code, DD-RSH-CAM's screened stand-in single point with band energies (8 atoms, 5×5×5 k-mesh, bands at 4 k-points): 1.8 min on 16 vCPUs (AMD EPYC).", "Our DFT code, r²SCAN single point (8 atoms, 48 k-points): 8 s on 4 vCPUs (AMD EPYC).", "Our DFT code, HSE06 single point with band energies (8 atoms, 5×5×5 k-mesh, bands at 4 k-points): 99 s on 16 vCPUs (AMD EPYC).", "Our DFT code, r²SCAN single point with band energies (8 atoms, 128 k-points, bands at 4 k-points): 10 s on 4 vCPUs (AMD EPYC).", "Our DFT code, r²SCAN DFPT Γ-point phonons, permittivity and Born charges with their ground state (8 atoms, 128 k-points, 432-point k-mesh for the density and further k-points of its own for the field's response): 3.2 min on 16 vCPUs (AMD EPYC).", "pydefect, finite-size charge corrections, 13 runs: 2 to 3 s each on 4 vCPUs (AMD EPYC), summing to 29 s.", "Its runs, timed or not, include those on the perfect crystal, and the semilocal search for the defect's structures."]}}